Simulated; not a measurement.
{"formula": "ZnPdO3", "space_group": "R-3", "property": "phonon spectrum", "method": {"name": "harmonic phonons by finite displacements in r²SCAN", "program": "The DFT code for the forces and phonopy 4.13 for the interpolation, with our own scripts for the force constants and sums", "known_error": "In our tests of r²SCAN on insulators without moments, the highest optical frequency at Γ, without any longitudinal shift, was typically 1.3% from the measured one (91 crystals) and the entropy at 298 K 1.2% (62), with nine in ten within about 6 and 4%, but one soft polar mode was 30% too low."}, "notes": ["The force constants are from frozen waves at 4 distinct wavevectors, on a superlattice that is at least 10 Å across.", "The LO–TO splitting is from Born charges and ε∞ found by perturbation theory with r²SCAN.", "The optical frequencies at Γ are without the shift of the longitudinal modes.", "The sums over the modes are given whether or not the crystal survives to each temperature, and leave out anharmonicity and thermal expansion.", "An instability between the calculated wavevectors could be missed, as could a weak one to a uniform strain.", "The Debye temperature is that of a Debye spectrum with the same mean frequency, and can lie far from the usual one, which rests on the sound waves.", "The dispersion's lines are in the reciprocal axes of the conventional cell, and run from Γ up to the wave that doubles the primitive cell. A point with * is interpolated, which is least sure for the lowest branches, and can make a real mode imaginary. At ζ = 0 the longitudinal modes have their shift for that direction.", "Wavevectors q are in the reciprocal axes of the conventional cell.", "The remaining notes are on the crystal's structure and ground state.", "The gap of an oxide of Zn, Cd, In or tetravalent Sn in r²SCAN is often half the real one."], "structure": {"cell": {"a": 5.153, "c": 13.815}, "sites": [["Zn", "6c", 0, 0, 0.1328], ["Pd", "6c", 0, 0, 0.3409], ["O", "18f", 0.0143, 0.3118, 0.2519]], "relaxed_in": "r²SCAN", "starting_structure": "a calculated one from the Open Quantum Materials Database"}, "values": {"has_imaginary_modes": false, "highest_frequency_cm-1": 658, "optical_frequencies_at_gamma_cm-1": [129, 166, 180, 180, 188, 188, 234, 286, 286, 345, 345, 346, 346, 380, 404, 511, 522, 522, 536, 537, 537, 590, 595, 595, 600, 600, 642], "highest_longitudinal_frequency_at_gamma_cm-1": 646, "frequencies_at_zone_boundary_cm-1": {"q = (0, 0, 3/2)": [64, 64, 112, 136, 136, 166, 184, 219, 219, 234, 284, 284, 329, 329, 352, 352, 371, 388, 503, 508, 508, 548, 548, 552, 578, 578, 608, 608, 628, 658], "q = (1/2, 0, 1/2)": [88, 107, 113, 116, 151, 165, 179, 184, 188, 220, 240, 283, 317, 340, 368, 375, 392, 395, 499, 515, 532, 532, 547, 548, 579, 583, 607, 617, 625, 647], "q = (0, 1/2, 1)": [104, 114, 121, 142, 153, 154, 164, 176, 193, 211, 239, 298, 311, 340, 351, 379, 387, 392, 504, 508, 520, 529, 555, 564, 587, 597, 597, 612, 625, 628]}, "dispersion_cm-1": {"(ζ, 0, 0)": {"ζ = 0": [0, 0, 0, 129, 166, 180, 180, 188, 203, 234, 286, 286, 345, 346, 346, 348, 380, 404, 511, 522, 522, 536, 537, 570, 590, 595, 600, 600, 642, 646], "ζ = 3/4*": [75, 95, 114, 129, 152, 159, 188, 193, 202, 208, 273, 283, 329, 338, 359, 361, 381, 386, 503, 510, 522, 540, 551, 557, 578, 588, 599, 617, 623, 645], "ζ = 3/2": [104, 114, 121, 142, 153, 154, 164, 176, 193, 211, 239, 298, 311, 340, 351, 379, 387, 392, 504, 508, 520, 529, 555, 564, 587, 597, 597, 612, 625, 628]}, "(ζ, ζ, 0)": {"ζ = 0": [0, 0, 0, 129, 166, 180, 180, 188, 203, 234, 286, 286, 345, 346, 346, 348, 380, 404, 511, 522, 522, 536, 537, 570, 590, 595, 600, 600, 642, 646], "ζ = 1/3*": [104, 113, 115, 140, 147, 153, 162, 167, 186, 241, 248, 265, 320, 345, 357, 383, 388, 396, 493, 516, 524, 530, 542, 551, 583, 594, 600, 614, 627, 646], "ζ = 1/2": [104, 114, 121, 142, 153, 154, 164, 176, 193, 211, 239, 298, 311, 340, 351, 379, 387, 392, 504, 508, 520, 529, 555, 564, 587, 597, 597, 612, 625, 628]}, "(0, 0, ζ)": {"ζ = 0": [0, 0, 0, 129, 180, 180, 188, 188, 226, 234, 286, 286, 345, 345, 346, 346, 380, 404, 511, 522, 522, 537, 537, 550, 595, 595, 600, 600, 630, 642], "ζ = 3/4*": [40, 40, 98, 125, 156, 156, 208, 208, 212, 236, 286, 286, 335, 335, 351, 351, 375, 397, 507, 515, 515, 544, 544, 550, 581, 581, 608, 608, 627, 652], "ζ = 3/2": [64, 64, 112, 136, 136, 166, 184, 219, 219, 234, 284, 284, 329, 329, 352, 352, 371, 388, 503, 508, 508, 548, 548, 552, 578, 578, 608, 608, 628, 658]}}, "density_of_states": {"bin_width_cm-1": 40, "percent_of_modes": [0, 2, 7, 8, 11, 4, 4, 4, 9, 10, 0, 0, 7, 12, 8, 10, 3]}, "mean_frequency_cm-1": 368, "mean_frequency_by_element_cm-1": {"Zn": 171, "Pd": 267, "O": 468}, "debye_temperature_of_the_mean_frequency_K": 707, "widest_gap_cm-1": 89, "branch_groups": [{"branches": 12, "range_cm-1": [0, 298], "kinetic_energy_percent": {"Zn": 47, "Pd": 35, "O": 18}}, {"branches": 6, "range_cm-1": [311, 404], "kinetic_energy_percent": {"O": 81, "Pd": 14}}, {"branches": 6, "range_cm-1": [493, 570], "kinetic_energy_percent": {"O": 90}}, {"branches": 6, "range_cm-1": [576, 658], "kinetic_energy_percent": {"O": 93}}], "zero_point_energy_meV_per_atom": 68.5, "vibrational_free_energy_meV_per_atom": {"50 K": 68, "100 K": 67, "200 K": 59, "298 K": 44, "600 K": -39, "1000 K": -204}, "vibrational_entropy_J_per_K_mol_atoms": {"50 K": 1.0, "100 K": 4.2, "200 K": 11.6, "298 K": 18.3, "600 K": 33.2, "1000 K": 45.3}, "isochoric_heat_capacity_J_per_K_mol_atoms": {"50 K": 2.5, "100 K": 7.2, "200 K": 14.6, "298 K": 18.8, "600 K": 23.1, "1000 K": 24.2}, "isochoric_specific_heat_at_298_K_J_per_g_K": 0.427, "mean_on_site_force_constant_N_per_m": {"Zn": 137, "Pd": 593, "O": 226}, "rms_displacement_along_one_axis_at_298_K_Å": {"Zn": 0.081, "Pd": 0.059, "O": 0.077}, "rms_displacement_along_one_axis_at_0_K_Å": {"Zn": 0.042, "Pd": 0.029, "O": 0.052}, "rms_displacement_by_axis_at_298_K_Å": {"Zn": {"c": 0.09, "perpendicular to c": 0.077}, "Pd": {"c": 0.063, "perpendicular to c": 0.056}, "O": {"c": 0.082, "perpendicular to c": 0.075}}}, "ground_state": {"method": "r²SCAN", "program": "dft", "energy_above_hull_meV_per_atom": 27, "magnetic_order": "none"}, "notes_on_the_results": {"notes": ["The zone's boundary is listed only where a wave doubles the cell. The softest mode there has 60% of its kinetic energy on Pd, 22% on O and 18% on Zn, and moves the atoms mostly perpendicular to c. Pd moves furthest."]}, "run_times": {"this_property": ["r²SCAN single point, 11 runs (10 atoms, 6×6×6 k-mesh): 9 to 21 s each on 4 vCPUs (AMD EPYC), summing to 3.5 min.", "r²SCAN single point, 37 runs (20 atoms, 108 k-points): 9 to 19 s each on 16 vCPUs (AMD EPYC), summing to 8.2 min.", "r²SCAN DFPT permittivity and Born charges with their ground state (10 atoms, 162 k-points, further k-points of its own for the field's response): 30 s on 16 vCPUs (AMD EPYC).", "phonopy, phonon spectrum and thermal properties from given force constants (10 atoms): 6 s on 4 vCPUs (AMD EPYC).", "phonopy, phonon density of states from given force constants (10 atoms): 4 s on 4 vCPUs (AMD EPYC).", "phonopy, phonon dispersion from given force constants (10 atoms): 2 s on 4 vCPUs (AMD EPYC).", "Together these used 2.6 vCPU-hours."]}}